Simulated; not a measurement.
{"formula": "YbTe", "space_group": "Fm-3m", "property": "relaxed structure and ground state", "method": {"name": "r²SCAN+D3", "program": "dft", "in_general": "The crystal is relaxed with density functional theory in a plane-wave PAW code, using r²SCAN+D3, with spin. That is r²SCAN, a meta-GGA functional, with the D3(BJ) correction for dispersion forces. DFT starts from a learned potential's guess (PET-MAD or PET-OMat) where that lies near the starting structure, and from the starting structure too where the guess goes far. A few collinear magnetic orders are tried wherever a moment survives, and the relaxation keeps the starting symmetry unless such an order lowers it. All this is at 0 K, for perfectly ordered crystals, without zero-point energy, spin–orbit coupling or a Hubbard U. D3 adds an attraction between pairs of atoms, whose strength goes by their elements and their numbers of neighbours. It is used with Becke–Johnson damping and without its three-body term. D4 has one, but its pair terms differ too, since they depend on charges and have other fitted numbers. In the binding between layers, chains or molecules, that difference outweighed the triples in about half of 38 crystals that we compared. For some elements the pairs' strength can change abruptly with the number of neighbours, which put steps of up to 75 meV per atom in the energies of their measured crystals as we scaled the cells. Such steps turned up with Cr, Mn, Fe, Co, Ni, Ge, Mo, Tc, Ru, Pd, In, Sn, W, Re, Tl and Pb, though seldom with some of them.", "caveats": ["r²SCAN binds trivalent Yb too weakly, by about 0.6 eV for each Yb atom beyond its usual error, and divalent YbCl₂ by 0.4, in our tests against measurement."]}, "notes": ["r²SCAN binds trivalent Yb too weakly, by about 0.6 eV for each Yb atom beyond its usual error, and divalent YbCl₂ by 0.4, in our tests against measurement."], "caution": "Some of these results are doubtful; see the notes after them.", "values": {"volume_Å3_per_atom": 30.13, "density_g_per_cm3": 8.28, "formation_energy_eV_per_atom": -1.852, "band_gap_eV": 0.0, "magnetic_order": "none"}, "structure": {"cell": {"a": 6.223}, "sites": [["Yb", "4a", 0, 0, 0], ["Te", "4b", 0.5, 0.5, 0.5]], "relaxed_in": "r²SCAN+D3", "starting_structure": "a measured one from the Crystallography Open Database", "before_relaxation": {"space_group": "Fm-3m", "cell": {"a": 6.366}, "sites": [["Yb", "4a", 0, 0, 0], ["Te", "4b", 0.5, 0.5, 0.5]]}}, "measured": ["Measured at an unlisted temperature: a = 6.366 Å (Colloques Internationaux du Centre National de la Recherche Scientifique 157, 397, 1967; COD 1540129). The relaxed volume is 6.6% smaller."], "notes_on_the_results": {"notes": ["Relaxed YbTe: space group Fm-3m, 2 atoms in the primitive cell, 30.13 Å³ per atom, 8.28 g/cm³", "Neighbours: Yb has 6 Te at 3.11 Å [YbTe₆ octahedron]. Te has 6 Yb at 3.11 Å.", "Formation energy: −1.852 eV per atom, from fcc Yb (space group Fm-3m) and trigonal Te (space group P3_121).", "Magnetism: no moments. No lower state came from starting with parallel spins.", "Band gap (r²SCAN+D3): none, as the valence and conduction bands overlap, by at least 0.17 eV. The density of states at the Fermi level, averaged over about 0.1 eV, is 0.41 per eV per atom. But r²SCAN puts ytterbium's filled 4f states too high, which often closes a gap. The electrons here nearly fill whole bands, so the real crystal may well be a semiconductor."], "on_the_method": {"caveats": ["The density of states at the Fermi level, averaged over about 0.1 eV, is 0.41 per eV per atom. But r²SCAN puts ytterbium's filled 4f states too high, which often closes a gap."]}}, "run_times": {"this_calculation": ["r²SCAN+D3 single point, 4 runs (2 atoms): from 3 s (5×5×5 k-mesh, spin-polarised) to 8 s (1,024 k-points, light settings) on 4 vCPUs (Intel Xeon), summing to 24 s.", "r²SCAN+D3 relaxation, 2 runs (2 atoms): 11 s (11×11×11 k-mesh, 5 steps) and 41 s (15×15×15 k-mesh, 3 steps) on 4 vCPUs (Intel Xeon).", "r²SCAN+D3 single point with band energies (2 atoms, 9×9×9 k-mesh, bands at 132 k-points): 5 s on 4 vCPUs (Intel Xeon).", "s-dftd3, D3 dispersion energies at several volumes (2 atoms): 1 s on 4 vCPUs (AMD EPYC).", "Together these used 5.5 vCPU-minutes."]}}